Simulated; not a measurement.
{"formula": "PdPtBi2", "space_group": "P-3m1", "property": "electric field gradients and quadrupole couplings", "method": {"name": "r²SCAN", "program": "our DFT code", "known_error": "These runs use's own PAW data, which differ from the ground state's."}, "notes": ["Spin–orbit coupling is left out, which can move the gradients at and beside Pt and Bi. In our tests it moved some heavy elements' by next to nothing, and Bi's in Bi₂Se₃ by over half.", "We haven't compared a gradient at Pt with measurement, so the known error doesn't cover it."], "caution": "Some of these results are doubtful; see the notes after them.", "values": {"sites": {"Pd": {"Vzz_1e21_V_per_m2": -6.62, "asymmetry": 0.0, "isotope": "105Pd", "quadrupole_coupling_size_MHz": 106, "highest_NQR_line_MHz": 31.7}, "Pt": {"Vzz_1e21_V_per_m2": -9.06, "asymmetry": 0.0}, "Bi": {"Vzz_1e21_V_per_m2": 3.71, "asymmetry": 0.0, "Vzz_axis": "along c", "isotope": "209Bi", "quadrupole_coupling_size_MHz": 37.9, "highest_NQR_line_MHz": 6.31}}}, "structure": {"cell": {"a": 4.328, "c": 5.631}, "sites": [["Pd", "1a", 0, 0, 0], ["Pt", "1b", 0, 0, 0.5], ["Bi", "2d", "1/3", "2/3", 0.2557]], "relaxed_in": "r²SCAN", "starting_structure": "a calculated one from the Materials Project"}, "ground_state": {"method": "r²SCAN", "program": "our DFT code", "energy_above_hull_meV_per_atom": 0, "magnetic_order": "none"}, "notes_on_the_results": {"notes": ["The gradients are for atoms at rest. Vzz is the tensor's principal value of largest size. A coupling is the size of eQVzz/h, for the isotope's tabulated quadrupole moment Q (Stone, IAEA, INDC(NDS)-0833, 2021, and for Bi arXiv:2503.19488).", "By Löwdin's projections in our DFT code, Bi's p orbital along the axis of Vzz holds 1.03 electrons, and the two across it 1.04 each on average. These counts move charge from anions to cations, so they compare only between sites with like neighbours, and to about 0.03 electron. In our tests an imbalance of under 0.2 electron followed the gradient poorly.", "The gradient at Pd and Pt is what is left of large parts that cancel. In our repeats of gradients over 0.3 × 10²¹ V/m² that passed our other checks, our DFT code's and VASP's sizes differed by over a quarter at 3 of 36 sites of Pd.", "At Pd and Pt, a coarser mesh of k-points may change the gradient by up to a quarter, or by 0.04 × 10²¹ V/m² where it is small."]}, "run_times": {"this_property": ["Our DFT code, r²SCAN single point with electric field gradients (4 atoms, 12,348 k-points): 61 s on 4 vCPUs (Intel Xeon).", "Our DFT code, r²SCAN single point with electric field gradients on a coarser k-mesh as a check (4 atoms, 4,500 k-points): 61 s on 4 vCPUs (Intel Xeon).", "Our DFT code, r²SCAN single point (4 atoms, 2,250 k-points): 22 s on 4 vCPUs (AMD EPYC).", "Together these used 9.6 vCPU-minutes."]}}